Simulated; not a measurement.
{"material": "amorphous P₀.₇Si₀.₃O₂.₀₁N₀.₂₂ on GaN", "family": "amorphous insulators on GaN and silicon carbide", "design": {"channel": "GaN", "host": "P", "guest": "Si", "share": 0.3, "nitrogen": 0.1}, "what": "one periodic stack of amorphous P₀.₇Si₀.₃O₂.₀₁N₀.₂₂ and GaN(0001), with two interfaces", "formula": "Ga120H18N130O81P26Si11", "method": "Quenched from the melt with the learned potential PET-MAD, and partly relaxed in r²SCAN with the channel's inner planes held. The barriers use this stack's line-up, HSE06 edges for the channel, and dielectric-dependent PBE0 edges for the vibrating glass. The channel is two mirrored halves, whose backs are capped with hydrogen and face each other across a gap.", "check_against_measurements": {"summary": "Barriers for holes were compared with 18 photoemission values from three groups, mostly of simple oxides on GaN. A change of insulator within one group's values was 0.63 eV off, against 1.03 eV for predicting no change, but among the metal oxides alone it was hardly better than predicting no change. Barriers for electrons failed the same check (1.6 eV off, no better than no change), and oxynitrides, the interface's own dipole and the other properties are unchecked.", "properties": {"barrier for holes": {"bar": "missed, with an error in a change of 0.63 eV, where 0.5 was allowed and predicting no change gives 1.03", "least_change_taken_as_resolved": "0.65 eV"}}, "failed": {"barrier for electrons": "an error in a change of 1.63 eV, against a bar of 0.50 and 1.60 for predicting no change"}}, "known_limit": "Against 12 measured cases on GaN and SiC, ten of this method's conduction edges were within about 0.8 eV, as often high as low. MgO's was about 3 eV too low, and that of an oxide of Al and Ti 1.5 eV too high. So a change in the barrier for electrons between insulators was no better than predicting none.", "caveats": ["By our own rule, a cell is partly crystallised if its cations' strongest Bragg peak is over half a perfect crystal's. Glassy ones have 0.15 to 0.4 of it, and some lie between.", "The hybrid's gaps of these glasses can miss those of real films by about 2 eV either way. Silica's is 9.9 eV against a measured 8.9 (Afanas'ev and Stesmans, 2000), and MgO's barriers on GaN are 2.3 eV for holes and 0.1 for electrons, against a measured 1.2 and 2.8 (Supardan and colleagues, 2019)."], "quench_ps": 13.8, "partly_crystallised": false, "strongest_bragg_peak_of_the_cations": 0.238, "barriers_ev": {"electrons": 5.726, "holes": -0.02}, "r2scan_gap_at_one_k_point_ev": 0.376, "largest_force_left_ev_angstrom": 0.116, "structure_from_learned_potential": {"lattice_angstrom": [[9.567, 5.524, 0.0], [-9.567, 5.524, 0.0], [0.0, 0.0, 47.855]], "sites_fractional": [["Ga", 0.0052, 0.5023, 0.5865], ["Ga", 0.1694, 0.8374, 0.5851], ["Ga", 0.9995, 0.997, 0.5851], ["Ga", 0.1697, 0.3357, 0.5862], ["Ga", 0.3365, 0.6683, 0.5837], ["Ga", 0.3376, 0.1781, 0.589], ["Ga", 0.5088, 0.5046, 0.5849], ["Ga", 0.6674, 0.8318, 0.5857], ["Ga", 0.5051, 0.0041, 0.5863], ["Ga", 0.6649, 0.3327, 0.583], ["Ga", 0.8367, 0.6686, 0.5846], ["Ga", 0.8323, 0.1667, 0.5861], ["N", 0.1685, 0.6702, 0.5724], ["N", 0.3382, 0.0084, 0.5752], ["N", 0.1669, 0.1669, 0.5742], ["N", 0.339, 0.5009, 0.5723], ["N", 0.5021, 0.8364, 0.5727], ["N", 0.4992, 0.3347, 0.571], ["N", 0.6725, 0.6699, 0.5715], ["N", 0.8341, 0.0007, 0.5734], ["N", 0.6688, 0.1676, 0.5719], ["N", 0.8371, 0.4998, 0.5736], ["N", 0.0033, 0.8346, 0.5709], ["N", 0.0005, 0.3328, 0.5734], ["Ga", 0.1664, 0.6672, 0.5316], ["Ga", 0.3345, 0.0022, 0.5328], ["Ga", 0.1674, 0.1668, 0.5326], ["Ga", 0.3344, 0.4997, 0.5317], ["Ga", 0.5005, 0.834, 0.5318], ["Ga", 0.4989, 0.3331, 0.5312], ["Ga", 0.6673, 0.6669, 0.5313], ["Ga", 0.8334, 1.0, 0.5321], ["Ga", 0.667, 0.1663, 0.5314], ["Ga", 0.8344, 0.5002, 0.5319], ["Ga", 0.0004, 0.8335, 0.5311], ["Ga", 0.9999, 0.333, 0.5322], ["N", 0.0, 0.5, 0.5187], ["N", 0.1667, 0.8333, 0.5187], ["N", 0.0, 0.0, 0.5187], ["N", 0.1667, 0.3333, 0.5187], ["N", 0.3333, 0.6667, 0.5187], ["N", 0.3333, 0.1667, 0.5187], ["N", 0.5, 0.5, 0.5187], ["N", 0.6667, 0.8333, 0.5187], ["N", 0.5, 0.0, 0.5187], ["N", 0.6667, 0.3333, 0.5187], ["N", 0.8333, 0.6667, 0.5187], ["N", 0.8333, 0.1667, 0.5187], ["Ga", 0.0, 0.5, 0.4778], ["Ga", 0.1667, 0.8333, 0.4778], ["Ga", 0.0, 0.0, 0.4778], ["Ga", 0.1667, 0.3333, 0.4778], ["Ga", 0.3333, 0.6667, 0.4778], ["Ga", 0.3333, 0.1667, 0.4778], ["Ga", 0.5, 0.5, 0.4778], ["Ga", 0.6667, 0.8333, 0.4778], ["Ga", 0.5, 0.0, 0.4778], ["Ga", 0.6667, 0.3333, 0.4778], ["Ga", 0.8333, 0.6667, 0.4778], ["Ga", 0.8333, 0.1667, 0.4778], ["N", 0.1667, 0.6667, 0.4644], ["N", 0.3333, 1.0, 0.4644], ["N", 0.1667, 0.1667, 0.4644], ["N", 0.3333, 0.5, 0.4644], ["N", 0.5, 0.8333, 0.4644], ["N", 0.5, 0.3333, 0.4644], ["N", 0.6667, 0.6667, 0.4644], ["N", 0.8333, 1.0, 0.4644], ["N", 0.6667, 0.1667, 0.4644], ["N", 0.8333, 0.5, 0.4644], ["N", 0.0, 0.8333, 0.4644], ["N", 1.0, 0.3333, 0.4644], ["Ga", 0.1667, 0.6667, 0.4235], ["Ga", 0.3333, 1.0, 0.4235], ["Ga", 0.1667, 0.1667, 0.4235], ["Ga", 0.3333, 0.5, 0.4235], ["Ga", 0.5, 0.8333, 0.4235], ["Ga", 0.5, 0.3333, 0.4235], ["Ga", 0.6667, 0.6667, 0.4235], ["Ga", 0.8333, 1.0, 0.4235], ["Ga", 0.6667, 0.1667, 0.4235], ["Ga", 0.8333, 0.5, 0.4235], ["Ga", 0.0, 0.8333, 0.4235], ["Ga", 1.0, 0.3333, 0.4235], ["N", 0.0, 0.5, 0.4101], ["N", 0.1667, 0.8333, 0.4101], ["N", 0.0, 0.0, 0.4101], ["N", 0.1667, 0.3333, 0.4101], ["N", 0.3333, 0.6667, 0.4101], ["N", 0.3333, 0.1667, 0.4101], ["N", 0.5, 0.5, 0.4101], ["N", 0.6667, 0.8333, 0.4101], ["N", 0.5, 0.0, 0.4101], ["N", 0.6667, 0.3333, 0.4101], ["N", 0.8333, 0.6667, 0.4101], ["N", 0.8333, 0.1667, 0.4101], ["Ga", 0.0, 0.5, 0.3692], ["Ga", 0.1667, 0.8333, 0.3692], ["Ga", 0.0, 0.0, 0.3692], ["Ga", 0.1667, 0.3333, 0.3692], ["Ga", 0.3333, 0.6667, 0.3692], ["Ga", 0.3333, 0.1667, 0.3692], ["Ga", 0.5, 0.5, 0.3692], ["Ga", 0.6667, 0.8333, 0.3692], ["Ga", 0.5, 0.0, 0.3692], ["Ga", 0.6667, 0.3333, 0.3692], ["Ga", 0.8333, 0.6667, 0.3692], ["Ga", 0.8333, 0.1667, 0.3692], ["N", 0.1667, 0.6667, 0.3558], ["N", 0.3333, 1.0, 0.3558], ["N", 0.1667, 0.1667, 0.3558], ["N", 0.3333, 0.5, 0.3558], ["N", 0.5, 0.8333, 0.3558], ["N", 0.5, 0.3333, 0.3558], ["N", 0.6667, 0.6667, 0.3558], ["N", 0.8333, 1.0, 0.3558], ["N", 0.6667, 0.1667, 0.3558], ["N", 0.8333, 0.5, 0.3558], ["N", 0.0, 0.8333, 0.3558], ["N", 1.0, 0.3333, 0.3558], ["H", 0.3333, 1.0, 0.3345], ["H", 0.1667, 0.1667, 0.3345], ["H", 0.3333, 0.5, 0.3345], ["H", 0.5, 0.8333, 0.3345], ["H", 0.6667, 0.6667, 0.3345], ["H", 0.6667, 0.1667, 0.3345], ["H", 0.8333, 0.5, 0.3345], ["H", 0.0, 0.8333, 0.3345], ["H", 1.0, 0.3333, 0.3345], ["Ga", 0.0007, 0.5022, 0.0008], ["Ga", 0.1665, 0.8347, 0.0024], ["Ga", 0.9972, 0.9969, 0.9991], ["Ga", 0.1664, 0.3359, 0.9995], ["Ga", 0.3354, 0.6676, 0.0073], ["Ga", 0.3339, 0.1666, 0.0058], ["Ga", 0.4968, 0.4967, 0.9978], ["Ga", 0.6717, 0.8291, 0.0002], ["Ga", 0.5058, 0.0006, 0.9986], ["Ga", 0.6723, 0.3352, 0.0001], ["Ga", 0.8367, 0.6652, 0.9985], ["Ga", 0.8349, 0.1653, 0.0007], ["N", 0.1692, 0.6678, 0.0149], ["N", 0.338, 0.0008, 0.0128], ["N", 0.166, 0.1669, 0.0122], ["N", 0.3346, 0.4996, 0.0139], ["N", 0.5047, 0.8336, 0.0132], ["N", 0.5021, 0.3328, 0.0126], ["N", 0.6646, 0.6559, 0.0131], ["N", 0.8334, 0.9995, 0.0141], ["N", 0.6679, 0.1673, 0.0131], ["N", 0.8349, 0.5008, 0.0141], ["N", 0.0001, 0.8339, 0.0146], ["N", 0.002, 0.336, 0.0132], ["Ga", 0.1654, 0.6661, 0.0556], ["Ga", 0.3344, 0.999, 0.0549], ["Ga", 0.1644, 0.166, 0.0545], ["Ga", 0.334, 0.4985, 0.055], ["Ga", 0.5029, 0.8351, 0.0548], ["Ga", 0.5023, 0.3354, 0.0545], ["Ga", 0.6668, 0.6647, 0.0537], ["Ga", 0.8334, 0.9999, 0.0544], ["Ga", 0.6673, 0.1672, 0.054], ["Ga", 0.8336, 0.5012, 0.0544], ["Ga", 0.9986, 0.833, 0.0545], ["Ga", 0.0001, 0.3339, 0.0542], ["N", 0.0, 0.5, 0.0676], ["N", 0.1667, 0.8333, 0.0676], ["N", 0.0, 0.0, 0.0676], ["N", 0.1667, 0.3333, 0.0676], ["N", 0.3333, 0.6667, 0.0676], ["N", 0.3333, 0.1667, 0.0676], ["N", 0.5, 0.5, 0.0676], ["N", 0.6667, 0.8333, 0.0676], ["N", 0.5, 0.0, 0.0676], ["N", 0.6667, 0.3333, 0.0676], ["N", 0.8333, 0.6667, 0.0676], ["N", 0.8333, 0.1667, 0.0676], ["Ga", 0.0, 0.5, 0.1085], ["Ga", 0.1667, 0.8333, 0.1085], ["Ga", 0.0, 0.0, 0.1085], ["Ga", 0.1667, 0.3333, 0.1085], ["Ga", 0.3333, 0.6667, 0.1085], ["Ga", 0.3333, 0.1667, 0.1085], ["Ga", 0.5, 0.5, 0.1085], ["Ga", 0.6667, 0.8333, 0.1085], ["Ga", 0.5, 0.0, 0.1085], ["Ga", 0.6667, 0.3333, 0.1085], ["Ga", 0.8333, 0.6667, 0.1085], ["Ga", 0.8333, 0.1667, 0.1085], ["N", 0.1667, 0.6667, 0.1219], ["N", 0.3333, 1.0, 0.1219], ["N", 0.1667, 0.1667, 0.1219], ["N", 0.3333, 0.5, 0.1219], ["N", 0.5, 0.8333, 0.1219], ["N", 0.5, 0.3333, 0.1219], ["N", 0.6667, 0.6667, 0.1219], ["N", 0.8333, 1.0, 0.1219], ["N", 0.6667, 0.1667, 0.1219], ["N", 0.8333, 0.5, 0.1219], ["N", 0.0, 0.8333, 0.1219], ["N", 1.0, 0.3333, 0.1219], ["Ga", 0.1667, 0.6667, 0.1628], ["Ga", 0.3333, 1.0, 0.1628], ["Ga", 0.1667, 0.1667, 0.1628], ["Ga", 0.3333, 0.5, 0.1628], ["Ga", 0.5, 0.8333, 0.1628], ["Ga", 0.5, 0.3333, 0.1628], ["Ga", 0.6667, 0.6667, 0.1628], ["Ga", 0.8333, 1.0, 0.1628], ["Ga", 0.6667, 0.1667, 0.1628], ["Ga", 0.8333, 0.5, 0.1628], ["Ga", 0.0, 0.8333, 0.1628], ["Ga", 1.0, 0.3333, 0.1628], ["N", 0.0, 0.5, 0.1762], ["N", 0.1667, 0.8333, 0.1762], ["N", 0.0, 0.0, 0.1762], ["N", 0.1667, 0.3333, 0.1762], ["N", 0.3333, 0.6667, 0.1762], ["N", 0.3333, 0.1667, 0.1762], ["N", 0.5, 0.5, 0.1762], ["N", 0.6667, 0.8333, 0.1762], ["N", 0.5, 0.0, 0.1762], ["N", 0.6667, 0.3333, 0.1762], ["N", 0.8333, 0.6667, 0.1762], ["N", 0.8333, 0.1667, 0.1762], ["Ga", 0.0, 0.5, 0.2171], ["Ga", 0.1667, 0.8333, 0.2171], ["Ga", 0.0, 0.0, 0.2171], ["Ga", 0.1667, 0.3333, 0.2171], ["Ga", 0.3333, 0.6667, 0.2171], ["Ga", 0.3333, 0.1667, 0.2171], ["Ga", 0.5, 0.5, 0.2171], ["Ga", 0.6667, 0.8333, 0.2171], ["Ga", 0.5, 0.0, 0.2171], ["Ga", 0.6667, 0.3333, 0.2171], ["Ga", 0.8333, 0.6667, 0.2171], ["Ga", 0.8333, 0.1667, 0.2171], ["N", 0.1667, 0.6667, 0.2305], ["N", 0.3333, 1.0, 0.2305], ["N", 0.1667, 0.1667, 0.2305], ["N", 0.3333, 0.5, 0.2305], ["N", 0.5, 0.8333, 0.2305], ["N", 0.5, 0.3333, 0.2305], ["N", 0.6667, 0.6667, 0.2305], ["N", 0.8333, 1.0, 0.2305], ["N", 0.6667, 0.1667, 0.2305], ["N", 0.8333, 0.5, 0.2305], ["N", 0.0, 0.8333, 0.2305], ["N", 1.0, 0.3333, 0.2305], ["H", 0.3333, 1.0, 0.2518], ["H", 0.1667, 0.1667, 0.2518], ["H", 0.3333, 0.5, 0.2518], ["H", 0.5, 0.8333, 0.2518], ["H", 0.6667, 0.6667, 0.2518], ["H", 0.6667, 0.1667, 0.2518], ["H", 0.8333, 0.5, 0.2518], ["H", 0.0, 0.8333, 0.2518], ["H", 1.0, 0.3333, 0.2518], ["Si", 0.6389, 0.8012, 0.6549], ["O", 0.5624, 0.3697, 0.6657], ["P", 0.5333, 0.3637, 0.6346], ["O", 0.3967, 0.6478, 0.8734], ["N", 0.3321, 0.4902, 0.9174], ["O", 0.6666, 0.9587, 0.6613], ["O", 0.3424, 0.544, 0.7127], ["O", 0.2158, 0.3927, 0.8691], ["N", 0.1871, 0.3671, 0.6259], ["P", 0.2852, 0.1616, 0.9066], ["O", 0.9996, 0.8215, 0.6656], ["O", 0.2141, 0.2153, 0.8298], ["O", 0.261, 0.4638, 0.8156], ["P", 0.2875, 0.5292, 0.8888], ["O", 0.3205, 0.1753, 0.7424], ["O", 0.2665, 0.2373, 0.9333], ["P", 0.6926, 0.3173, 0.9332], ["Si", 0.3589, 0.5511, 0.6794], ["P", 0.8497, 0.1789, 0.9312], ["O", 0.1615, 0.1291, 0.8853], ["O", 0.326, 0.0994, 0.7945], ["P", 0.5438, 0.0219, 0.9299], ["N", 0.625, 0.9508, 0.7525], ["O", 0.8784, 0.1667, 0.7515], ["O", 0.8074, 0.8311, 0.9174], ["O", 0.7966, 0.1441, 0.6246], ["O", 0.6631, 0.1504, 0.8568], ["O", 0.4194, 0.2854, 0.8926], ["O", 0.2009, 0.2976, 0.7243], ["P", 0.0279, 0.6923, 0.9519], ["O", 0.4442, 0.9079, 0.9125], ["O", 0.0179, 0.8429, 0.8895], ["O", 0.3518, 0.411, 0.6666], ["O", 0.805, 0.1277, 0.8033], ["P", 0.8562, 0.7382, 0.6829], ["O", 0.9067, 0.8055, 0.7127], ["O", 0.704, 0.3784, 0.9626], ["Si", 0.0655, 0.98, 0.8691], ["O", 0.9078, 0.3144, 0.6805], ["O", 0.9185, 0.5393, 0.8818], ["P", 0.7509, 0.0492, 0.7347], ["O", 0.3104, 0.6406, 0.6217], ["O", 0.8857, 0.3778, 0.8376], ["O", 0.1684, 0.612, 0.7891], ["Si", 0.491, 0.3189, 0.8611], ["O", 0.164, 0.8232, 0.7679], ["O", 0.0478, 0.4998, 0.6248], ["O", 0.4575, 0.0456, 0.7529], ["O", 0.5255, 0.9797, 0.9621], ["N", 0.3648, 0.2585, 0.6274], ["O", 0.0106, 0.5545, 0.9639], ["P", 0.2144, 0.447, 0.7314], ["P", 0.7, 0.3682, 0.786], ["P", 0.6645, 0.0726, 0.6426], ["P", 0.7654, 0.2581, 0.6907], ["O", 0.1456, 0.162, 0.6605], ["Si", 0.8544, 0.8051, 0.8878], ["O", 0.9743, 0.9765, 0.9617], ["O", 0.7874, 0.3062, 0.7708], ["O", 0.5313, 0.006, 0.6249], ["P", 0.3075, 0.3949, 0.9422], ["O", 0.6558, 0.1709, 0.6643], ["N", 0.561, 0.176, 0.9284], ["P", 0.7356, 0.285, 0.8424], ["O", 0.8901, 0.8802, 0.7629], ["O", 0.076, 0.0424, 0.7266], ["O", 0.4974, 0.6886, 0.6701], ["P", 0.9219, 0.9217, 0.7341], ["O", 0.982, 0.6986, 0.8296], ["N", 0.6982, 0.3361, 0.7052], ["O", 0.8314, 0.3158, 0.9255], ["O", 0.7678, 0.8004, 0.6715], ["P", 0.6614, 0.449, 0.6946], ["P", 0.0055, 0.8297, 0.6328], ["P", 0.2511, 0.2875, 0.6465], ["O", 0.1527, 0.5438, 0.8961], ["O", 0.0869, 0.4521, 0.7277], ["P", 0.2347, 0.7722, 0.7858], ["O", 0.7028, 0.0508, 0.9237], ["O", 0.8838, 0.69, 0.6224], ["O", 0.5574, 0.3, 0.7696], ["O", 0.8585, 0.1825, 0.9635], ["O", 0.4482, 0.4239, 0.8461], ["Si", 0.0845, 0.6393, 0.8906], ["O", 0.3887, 0.8253, 0.7246], ["N", 0.1553, 0.9602, 0.8418], ["O", 0.213, 0.5384, 0.6664], ["O", 0.439, 0.4411, 0.9612], ["O", 0.5714, 0.5073, 0.622], ["N", 0.6701, 0.3873, 0.8619], ["O", 0.618, 0.3052, 0.6204], ["O", 0.1604, 0.8175, 0.9645], ["Si", 0.1805, 0.4722, 0.7888], ["O", 0.8973, 0.9307, 0.8648], ["Si", 0.4142, 0.1515, 0.766], ["O", 0.7722, 0.5189, 0.7868], ["P", 0.7668, 0.5033, 0.8837], ["O", 0.4177, 0.1725, 0.8449], ["O", 0.1472, 0.8489, 0.6239], ["P", 0.1246, 0.7972, 0.8381], ["O", 0.0217, 0.3476, 0.7857], ["O", 0.6498, 0.279, 0.8138], ["O", 0.8271, 0.9769, 0.7194], ["O", 0.2499, 0.8216, 0.8179], ["O", 0.7545, 0.6363, 0.881], ["P", 0.1842, 0.5104, 0.6347], ["P", 0.4643, 0.9068, 0.7491], ["O", 0.6432, 0.7871, 0.6223], ["Si", 0.279, 0.1123, 0.8257], ["O", 0.9862, 0.9512, 0.6231], ["P", 0.1806, 0.1759, 0.7446], ["O", 0.1695, 0.7513, 0.866], ["O", 0.283, 0.0333, 0.914], ["O", 0.134, 0.1835, 0.7726], ["O", 0.3943, 0.8268, 0.7785], ["O", 0.9662, 0.1876, 0.9157], ["O", 0.6995, 0.7958, 0.9647], ["O", 0.0641, 0.6939, 0.921], ["N", 0.7989, 0.5821, 0.6815], ["O", 0.7133, 0.4487, 0.9146], ["P", 0.8694, 0.2307, 0.7815], ["O", 0.1848, 0.3689, 0.9619], ["Si", 0.845, 0.8321, 0.9499], ["Si", 0.2847, 0.3782, 0.8401], ["O", 0.717, 0.1205, 0.7106], ["O", 0.5723, 0.4824, 0.7119], ["O", 0.2761, 0.4809, 0.7617], ["N", 0.887, 0.7006, 0.9587]]}, "structure_after_r2scan": {"lattice_angstrom": [[9.567, 5.524, 0.0], [-9.567, 5.524, 0.0], [0.0, 0.0, 47.855]], "sites_fractional": [["Ga", 0.0022, 0.499, 0.5871], ["Ga", 0.166, 0.8353, 0.5858], ["Ga", 0.9952, 0.993, 0.5854], ["Ga", 0.1667, 0.3325, 0.5865], ["Ga", 0.3339, 0.6658, 0.5848], ["Ga", 0.3343, 0.1751, 0.5891], ["Ga", 0.5062, 0.5023, 0.5857], ["Ga", 0.6637, 0.8279, 0.5866], ["Ga", 0.501, 0.0008, 0.5865], ["Ga", 0.6616, 0.33, 0.5835], ["Ga", 0.8346, 0.6651, 0.5846], ["Ga", 0.8272, 0.1619, 0.5872], ["N", 0.1656, 0.668, 0.5729], ["N", 0.3347, 0.0055, 0.575], ["N", 0.1633, 0.1635, 0.5742], ["N", 0.3366, 0.499, 0.5726], ["N", 0.499, 0.8335, 0.5729], ["N", 0.4966, 0.3329, 0.5711], ["N", 0.6703, 0.667, 0.5719], ["N", 0.83, 0.9973, 0.5736], ["N", 0.6658, 0.165, 0.5721], ["N", 0.8345, 0.4963, 0.5735], ["N", 0.0008, 0.8319, 0.5708], ["N", 0.9965, 0.3288, 0.5737], ["Ga", 0.1662, 0.667, 0.5321], ["Ga", 0.3339, 0.0018, 0.5331], ["Ga", 0.1669, 0.1664, 0.5328], ["Ga", 0.3343, 0.4997, 0.5321], ["Ga", 0.5001, 0.8336, 0.5322], ["Ga", 0.4987, 0.3331, 0.5315], ["Ga", 0.667, 0.6667, 0.5317], ["Ga", 0.8327, 0.9996, 0.5325], ["Ga", 0.6667, 0.1661, 0.5318], ["Ga", 0.8341, 0.4997, 0.5322], ["Ga", 0.0003, 0.8333, 0.5312], ["Ga", 0.9992, 0.3323, 0.5326], ["N", 0.0, 0.5, 0.5187], ["N", 0.1667, 0.8333, 0.5187], ["N", 0.0, 0.0, 0.5187], ["N", 0.1667, 0.3333, 0.5187], ["N", 0.3333, 0.6667, 0.5187], ["N", 0.3333, 0.1667, 0.5187], ["N", 0.5, 0.5, 0.5187], ["N", 0.6667, 0.8333, 0.5187], ["N", 0.5, 0.0, 0.5187], ["N", 0.6667, 0.3333, 0.5187], ["N", 0.8333, 0.6667, 0.5187], ["N", 0.8333, 0.1667, 0.5187], ["Ga", 0.0, 0.5, 0.4778], ["Ga", 0.1667, 0.8333, 0.4778], ["Ga", 0.0, 0.0, 0.4778], ["Ga", 0.1667, 0.3333, 0.4778], ["Ga", 0.3333, 0.6667, 0.4778], ["Ga", 0.3333, 0.1667, 0.4778], ["Ga", 0.5, 0.5, 0.4778], ["Ga", 0.6667, 0.8333, 0.4778], ["Ga", 0.5, 0.0, 0.4778], ["Ga", 0.6667, 0.3333, 0.4778], ["Ga", 0.8333, 0.6667, 0.4778], ["Ga", 0.8333, 0.1667, 0.4778], ["N", 0.1667, 0.6667, 0.4644], ["N", 0.3333, 1.0, 0.4644], ["N", 0.1667, 0.1667, 0.4644], ["N", 0.3333, 0.5, 0.4644], ["N", 0.5, 0.8333, 0.4644], ["N", 0.5, 0.3333, 0.4644], ["N", 0.6667, 0.6667, 0.4644], ["N", 0.8333, 1.0, 0.4644], ["N", 0.6667, 0.1667, 0.4644], ["N", 0.8333, 0.5, 0.4644], ["N", 0.0, 0.8333, 0.4644], ["N", 1.0, 0.3333, 0.4644], ["Ga", 0.1667, 0.6667, 0.4235], ["Ga", 0.3333, 1.0, 0.4235], ["Ga", 0.1667, 0.1667, 0.4235], ["Ga", 0.3333, 0.5, 0.4235], ["Ga", 0.5, 0.8333, 0.4235], ["Ga", 0.5, 0.3333, 0.4235], ["Ga", 0.6667, 0.6667, 0.4235], ["Ga", 0.8333, 1.0, 0.4235], ["Ga", 0.6667, 0.1667, 0.4235], ["Ga", 0.8333, 0.5, 0.4235], ["Ga", 0.0, 0.8333, 0.4235], ["Ga", 1.0, 0.3333, 0.4235], ["N", 0.0, 0.5, 0.4101], ["N", 0.1667, 0.8333, 0.4101], ["N", 0.0, 0.0, 0.4101], ["N", 0.1667, 0.3333, 0.4101], ["N", 0.3333, 0.6667, 0.4101], ["N", 0.3333, 0.1667, 0.4101], ["N", 0.5, 0.5, 0.4101], ["N", 0.6667, 0.8333, 0.4101], ["N", 0.5, 0.0, 0.4101], ["N", 0.6667, 0.3333, 0.4101], ["N", 0.8333, 0.6667, 0.4101], ["N", 0.8333, 0.1667, 0.4101], ["Ga", 0.0, 0.5, 0.3692], ["Ga", 0.1667, 0.8333, 0.3692], ["Ga", 0.0, 0.0, 0.3692], ["Ga", 0.1667, 0.3333, 0.3692], ["Ga", 0.3333, 0.6667, 0.3692], ["Ga", 0.3333, 0.1667, 0.3692], ["Ga", 0.5, 0.5, 0.3692], ["Ga", 0.6667, 0.8333, 0.3692], ["Ga", 0.5, 0.0, 0.3692], ["Ga", 0.6667, 0.3333, 0.3692], ["Ga", 0.8333, 0.6667, 0.3692], ["Ga", 0.8333, 0.1667, 0.3692], ["N", 0.1667, 0.6667, 0.3558], ["N", 0.3333, 1.0, 0.3558], ["N", 0.1667, 0.1667, 0.3558], ["N", 0.3333, 0.5, 0.3558], ["N", 0.5, 0.8333, 0.3558], ["N", 0.5, 0.3333, 0.3558], ["N", 0.6667, 0.6667, 0.3558], ["N", 0.8333, 1.0, 0.3558], ["N", 0.6667, 0.1667, 0.3558], ["N", 0.8333, 0.5, 0.3558], ["N", 0.0, 0.8333, 0.3558], ["N", 1.0, 0.3333, 0.3558], ["H", 0.3333, 1.0, 0.3345], ["H", 0.1667, 0.1667, 0.3345], ["H", 0.3333, 0.5, 0.3345], ["H", 0.5, 0.8333, 0.3345], ["H", 0.6667, 0.6667, 0.3345], ["H", 0.6667, 0.1667, 0.3345], ["H", 0.8333, 0.5, 0.3345], ["H", 0.0, 0.8333, 0.3345], ["H", 1.0, 0.3333, 0.3345], ["Ga", 0.9997, 0.5036, 0.0003], ["Ga", 0.1655, 0.8357, 0.002], ["Ga", 0.9958, 0.9978, 0.9985], ["Ga", 0.1656, 0.3395, 0.9991], ["Ga", 0.3348, 0.6686, 0.0059], ["Ga", 0.3336, 0.1678, 0.0038], ["Ga", 0.4949, 0.4979, 0.9972], ["Ga", 0.6701, 0.8306, 0.0003], ["Ga", 0.5042, 0.0015, 0.9983], ["Ga", 0.6717, 0.338, 0.0002], ["Ga", 0.8348, 0.6659, 0.9977], ["Ga", 0.8338, 0.167, 0.0004], ["N", 0.1691, 0.6689, 0.0146], ["N", 0.3365, 0.0022, 0.0128], ["N", 0.1657, 0.1693, 0.0115], ["N", 0.3347, 0.5016, 0.0142], ["N", 0.5038, 0.8346, 0.0134], ["N", 0.5003, 0.3342, 0.0124], ["N", 0.6638, 0.6566, 0.013], ["N", 0.8328, 0.0018, 0.014], ["N", 0.6663, 0.1688, 0.0129], ["N", 0.8352, 0.5035, 0.0143], ["N", 0.9992, 0.8355, 0.0144], ["N", 0.0005, 0.3373, 0.0133], ["Ga", 0.1656, 0.6663, 0.0552], ["Ga", 0.3342, 0.9996, 0.0544], ["Ga", 0.1647, 0.1663, 0.0538], ["Ga", 0.3343, 0.4992, 0.0547], ["Ga", 0.5023, 0.8348, 0.0545], ["Ga", 0.5016, 0.3352, 0.054], ["Ga", 0.6668, 0.6644, 0.0534], ["Ga", 0.8333, 0.0003, 0.0541], ["Ga", 0.6669, 0.1673, 0.0537], ["Ga", 0.8338, 0.5016, 0.0542], ["Ga", 0.9983, 0.8331, 0.0542], ["Ga", 0.9998, 0.3341, 0.0539], ["N", 0.0, 0.5, 0.0676], ["N", 0.1667, 0.8333, 0.0676], ["N", 0.0, 0.0, 0.0676], ["N", 0.1667, 0.3333, 0.0676], ["N", 0.3333, 0.6667, 0.0676], ["N", 0.3333, 0.1667, 0.0676], ["N", 0.5, 0.5, 0.0676], ["N", 0.6667, 0.8333, 0.0676], ["N", 0.5, 0.0, 0.0676], ["N", 0.6667, 0.3333, 0.0676], ["N", 0.8333, 0.6667, 0.0676], ["N", 0.8333, 0.1667, 0.0676], ["Ga", 0.0, 0.5, 0.1085], ["Ga", 0.1667, 0.8333, 0.1085], ["Ga", 0.0, 0.0, 0.1085], ["Ga", 0.1667, 0.3333, 0.1085], ["Ga", 0.3333, 0.6667, 0.1085], ["Ga", 0.3333, 0.1667, 0.1085], ["Ga", 0.5, 0.5, 0.1085], ["Ga", 0.6667, 0.8333, 0.1085], ["Ga", 0.5, 0.0, 0.1085], ["Ga", 0.6667, 0.3333, 0.1085], ["Ga", 0.8333, 0.6667, 0.1085], ["Ga", 0.8333, 0.1667, 0.1085], ["N", 0.1667, 0.6667, 0.1219], ["N", 0.3333, 1.0, 0.1219], ["N", 0.1667, 0.1667, 0.1219], ["N", 0.3333, 0.5, 0.1219], ["N", 0.5, 0.8333, 0.1219], ["N", 0.5, 0.3333, 0.1219], ["N", 0.6667, 0.6667, 0.1219], ["N", 0.8333, 1.0, 0.1219], ["N", 0.6667, 0.1667, 0.1219], ["N", 0.8333, 0.5, 0.1219], ["N", 0.0, 0.8333, 0.1219], ["N", 1.0, 0.3333, 0.1219], ["Ga", 0.1667, 0.6667, 0.1628], ["Ga", 0.3333, 1.0, 0.1628], ["Ga", 0.1667, 0.1667, 0.1628], ["Ga", 0.3333, 0.5, 0.1628], ["Ga", 0.5, 0.8333, 0.1628], ["Ga", 0.5, 0.3333, 0.1628], ["Ga", 0.6667, 0.6667, 0.1628], ["Ga", 0.8333, 1.0, 0.1628], ["Ga", 0.6667, 0.1667, 0.1628], ["Ga", 0.8333, 0.5, 0.1628], ["Ga", 0.0, 0.8333, 0.1628], ["Ga", 1.0, 0.3333, 0.1628], ["N", 0.0, 0.5, 0.1762], ["N", 0.1667, 0.8333, 0.1762], ["N", 0.0, 0.0, 0.1762], ["N", 0.1667, 0.3333, 0.1762], ["N", 0.3333, 0.6667, 0.1762], ["N", 0.3333, 0.1667, 0.1762], ["N", 0.5, 0.5, 0.1762], ["N", 0.6667, 0.8333, 0.1762], ["N", 0.5, 0.0, 0.1762], ["N", 0.6667, 0.3333, 0.1762], ["N", 0.8333, 0.6667, 0.1762], ["N", 0.8333, 0.1667, 0.1762], ["Ga", 0.0, 0.5, 0.2171], ["Ga", 0.1667, 0.8333, 0.2171], ["Ga", 0.0, 0.0, 0.2171], ["Ga", 0.1667, 0.3333, 0.2171], ["Ga", 0.3333, 0.6667, 0.2171], ["Ga", 0.3333, 0.1667, 0.2171], ["Ga", 0.5, 0.5, 0.2171], ["Ga", 0.6667, 0.8333, 0.2171], ["Ga", 0.5, 0.0, 0.2171], ["Ga", 0.6667, 0.3333, 0.2171], ["Ga", 0.8333, 0.6667, 0.2171], ["Ga", 0.8333, 0.1667, 0.2171], ["N", 0.1667, 0.6667, 0.2305], ["N", 0.3333, 1.0, 0.2305], ["N", 0.1667, 0.1667, 0.2305], ["N", 0.3333, 0.5, 0.2305], ["N", 0.5, 0.8333, 0.2305], ["N", 0.5, 0.3333, 0.2305], ["N", 0.6667, 0.6667, 0.2305], ["N", 0.8333, 1.0, 0.2305], ["N", 0.6667, 0.1667, 0.2305], ["N", 0.8333, 0.5, 0.2305], ["N", 0.0, 0.8333, 0.2305], ["N", 1.0, 0.3333, 0.2305], ["H", 0.3333, 1.0, 0.2518], ["H", 0.1667, 0.1667, 0.2518], ["H", 0.3333, 0.5, 0.2518], ["H", 0.5, 0.8333, 0.2518], ["H", 0.6667, 0.6667, 0.2518], ["H", 0.6667, 0.1667, 0.2518], ["H", 0.8333, 0.5, 0.2518], ["H", 0.0, 0.8333, 0.2518], ["H", 1.0, 0.3333, 0.2518], ["Si", 0.6195, 0.7838, 0.6553], ["O", 0.5505, 0.3575, 0.666], ["P", 0.5255, 0.3556, 0.6351], ["O", 0.3674, 0.6448, 0.8708], ["N", 0.3323, 0.5147, 0.918], ["O", 0.6412, 0.9392, 0.6618], ["O", 0.3219, 0.5212, 0.7146], ["O", 0.204, 0.3833, 0.872], ["N", 0.1847, 0.3628, 0.6259], ["P", 0.2649, 0.1622, 0.9101], ["O", 0.9863, 0.8143, 0.6658], ["O", 0.1992, 0.2071, 0.8315], ["O", 0.2399, 0.453, 0.8178], ["P", 0.2708, 0.5296, 0.8885], ["O", 0.3012, 0.1584, 0.7442], ["O", 0.2376, 0.2538, 0.9323], ["P", 0.6812, 0.3259, 0.9351], ["Si", 0.3437, 0.5307, 0.6815], ["P", 0.8346, 0.1849, 0.9311], ["O", 0.149, 0.1176, 0.8868], ["O", 0.3082, 0.0845, 0.7963], ["P", 0.5284, 0.0263, 0.9314], ["N", 0.6009, 0.9302, 0.7527], ["O", 0.8538, 0.1488, 0.7536], ["O", 0.7945, 0.8321, 0.9175], ["O", 0.7796, 0.1241, 0.6251], ["O", 0.6574, 0.1468, 0.8619], ["O", 0.4034, 0.2736, 0.8953], ["O", 0.1763, 0.275, 0.7264], ["P", 0.0246, 0.695, 0.9516], ["O", 0.4289, 0.9256, 0.9119], ["O", 0.0008, 0.8358, 0.8904], ["O", 0.3326, 0.3884, 0.6686], ["O", 0.7769, 0.1101, 0.8052], ["P", 0.8411, 0.7267, 0.6828], ["O", 0.8845, 0.7892, 0.7127], ["O", 0.704, 0.3972, 0.9638], ["Si", 0.0516, 0.9724, 0.8696], ["O", 0.8923, 0.2904, 0.6807], ["O", 0.8988, 0.5366, 0.8834], ["P", 0.7294, 0.0322, 0.736], ["O", 0.3026, 0.6359, 0.6225], ["O", 0.8705, 0.3712, 0.8393], ["O", 0.1396, 0.5912, 0.7897], ["Si", 0.473, 0.3102, 0.8633], ["O", 0.1389, 0.8028, 0.7674], ["O", 0.0414, 0.4917, 0.6253], ["O", 0.4339, 0.0249, 0.754], ["O", 0.5055, 0.9637, 0.9621], ["N", 0.3576, 0.2515, 0.6273], ["O", 0.0044, 0.5565, 0.9638], ["P", 0.1915, 0.4249, 0.7333], ["P", 0.6787, 0.3499, 0.7894], ["P", 0.6475, 0.0578, 0.6434], ["P", 0.7523, 0.2429, 0.6915], ["O", 0.128, 0.1432, 0.6574], ["Si", 0.8389, 0.8031, 0.8878], ["O", 0.966, 0.9811, 0.9613], ["O", 0.7736, 0.2985, 0.7734], ["O", 0.5162, 0.9982, 0.6251], ["P", 0.2994, 0.4118, 0.942], ["O", 0.6409, 0.1574, 0.6649], ["N", 0.548, 0.1818, 0.9349], ["P", 0.7227, 0.2729, 0.8449], ["O", 0.8623, 0.8548, 0.7632], ["O", 0.0561, 0.0204, 0.7282], ["O", 0.4826, 0.6657, 0.671], ["P", 0.8995, 0.903, 0.735], ["O", 0.9604, 0.69, 0.8307], ["N", 0.6907, 0.3274, 0.7053], ["O", 0.8153, 0.3207, 0.9252], ["O", 0.7542, 0.7895, 0.6706], ["P", 0.6541, 0.4404, 0.6947], ["P", 0.995, 0.8223, 0.6331], ["P", 0.2396, 0.2741, 0.6464], ["O", 0.13, 0.5321, 0.8961], ["O", 0.066, 0.4324, 0.7287], ["P", 0.2084, 0.7517, 0.7856], ["O", 0.6869, 0.056, 0.9246], ["O", 0.8805, 0.6795, 0.6222], ["O", 0.5393, 0.279, 0.7719], ["O", 0.8488, 0.194, 0.9634], ["O", 0.4311, 0.4164, 0.8485], ["Si", 0.0667, 0.6321, 0.8904], ["O", 0.3672, 0.8104, 0.7238], ["N", 0.1405, 0.951, 0.8426], ["O", 0.2029, 0.525, 0.6671], ["O", 0.429, 0.4428, 0.961], ["O", 0.5635, 0.5, 0.6227], ["N", 0.6508, 0.3807, 0.8639], ["O", 0.6119, 0.2996, 0.6205], ["O", 0.1571, 0.8183, 0.9644], ["Si", 0.1571, 0.4546, 0.7908], ["O", 0.8854, 0.9292, 0.8649], ["Si", 0.3949, 0.1328, 0.7676], ["O", 0.7418, 0.4994, 0.7919], ["P", 0.7472, 0.501, 0.8844], ["O", 0.4013, 0.1649, 0.8468], ["O", 0.1403, 0.8503, 0.6243], ["P", 0.1047, 0.7866, 0.8381], ["O", 0.0013, 0.3239, 0.7882], ["O", 0.6309, 0.2555, 0.8166], ["O", 0.8093, 0.9635, 0.7205], ["O", 0.2258, 0.8054, 0.8173], ["O", 0.7362, 0.6347, 0.8811], ["P", 0.1785, 0.5037, 0.6353], ["P", 0.4401, 0.8863, 0.749], ["O", 0.6209, 0.7716, 0.6224], ["Si", 0.2639, 0.1036, 0.8272], ["O", 0.9658, 0.9363, 0.6226], ["P", 0.1587, 0.1536, 0.7466], ["O", 0.1518, 0.7423, 0.8659], ["O", 0.258, 0.044, 0.9248], ["O", 0.1101, 0.1575, 0.7746], ["O", 0.3663, 0.8006, 0.7777], ["O", 0.9492, 0.1916, 0.9153], ["O", 0.694, 0.7956, 0.965], ["O", 0.061, 0.6954, 0.921], ["N", 0.7879, 0.5713, 0.6799], ["O", 0.6939, 0.4512, 0.9159], ["P", 0.8466, 0.2134, 0.7836], ["O", 0.184, 0.3978, 0.9629], ["Si", 0.8388, 0.8348, 0.9495], ["Si", 0.2679, 0.3692, 0.8421], ["O", 0.6991, 0.1064, 0.7118], ["O", 0.5662, 0.4763, 0.7117], ["O", 0.2516, 0.4596, 0.7636], ["N", 0.8846, 0.7059, 0.9582]]}, "definitions": "The barrier for holes is the channel's valence edge less the insulator's, and that for electrons is the insulator's conduction edge less the channel's. By our own rule, the glass's valence edge passes over one filled level for every 20 anions, which in oxides usually puts it 0.2 to 0.7 eV under the highest, and with nitrogen can put it further. Its conduction edge passes over up to as many empty levels that are spread over fewer than ten atoms.", "run_times": ["r²SCAN and HSE06 on the channel's crystal (4 atoms): 11 s on 16 vCPUs (Intel Xeon).", "melt, quench and vibrations of the glass with PET-MAD, 6 runs (110 atoms): 2,059 to 2,691 s each on 4 vCPUs (AMD EPYC).", "r²SCAN relaxation of the glass in the DFT code, with no result: 6,489 s on 16 vCPUs (Intel Xeon).", "r²SCAN relaxation of the glass in the DFT code, 5 runs (110 atoms): 301 to 938 s each on 16 vCPUs (Intel Xeon).", "levels of the glass in the DFT code, once with HSE06 and twice with dielectric-dependent PBE0, 5 runs (110 atoms): 314 to 472 s each on 16 vCPUs (Intel Xeon).", "melt and quench of the insulator on the channel with PET-MAD, 10 runs (296 atoms): 1,608 to 2,346 s each on 16 vCPUs (AMD EPYC).", "r²SCAN relaxation of the stack in the DFT code, 10 runs (386 atoms): 638 to 2,522 s each on 16 vCPUs (Intel Xeon)."]}